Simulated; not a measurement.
{"material": "amorphous La₀.₇Si₀.₃O₁.₆₅ on Si", "family": "amorphous insulators on silicon, germanium and other cubic channels", "design": {"channel": "Si", "host": "La", "guest": "Si", "share": 0.3, "nitrogen": 0}, "what": "one periodic stack of amorphous La₀.₇Si₀.₃O₁.₆₅ and Si(001), with two interfaces", "formula": "La28O82Si100", "method": "A stack is periodic, with two abrupt interfaces on Si(001), and has no native oxide, interlayer, hydrogen or fixed charge. The insulator has just enough extra anions to take the electrons of the faces' cut bonds. The insulator was melted and quenched between the faces by the learned potential PET-MAD, with every mass set to 25 u, under restraints that keep the channel whole, its back bonds free of anions, the anions apart and the film unpolarised. Then r²SCAN relaxed it for up to about eight steps at one k-point, with the channel's inner planes held, and lined up the two sides by the potentials at their atoms. The insulator's edges are medians over 6 cells of the glass alone, which PET-MAD quenched and r²SCAN relaxed. They are from PBE0 with 1/ε∞ of exact exchange, in one snapshot of PET-MAD's zero-point and 300 K vibrations. The channel's edges are HSE06's at r²SCAN's lattice, with the valence edge raised as spin–orbit coupling raises r²SCAN's. The code is our DFT code, but for the channel's lattice and spin–orbit shift and the glass's ε∞, which are VASP's.", "check_against_measurements": {"summary": "This method failed its check, against internal photoemission from one group on 12 channels and photoemission from seven groups on silicon. Between channels, a change in the insulator's conduction edge over the channel's valence edge was 0.68 eV off (root mean square), where 0.5 was allowed and predicting no change gives 0.70. A change of insulator was 0.69 eV off for electrons, against 0.64, and 0.87 for holes, against 0.92. Without silica, both were about twice as far off as predicting no change. Against internal photoemission, the conduction edges of insulators other than silica lay 0.5 eV too low on silicon, on average, and 0.5 eV too high on germanium. Barriers for holes were 0.7 eV too high on average, and Al₂O₃'s and HfO₂'s on silicon 0.9 to 2.3 eV too high. Nine of the alloy channels weren't compared, SiGe among them. The channel's gap, which the barrier for electrons subtracts, is unchecked, as are the density, the permittivity and the bonds.", "properties": {}}, "caveats": ["The potential feels no long-range field, and it sets where the ions near the interface end up, and so the interface's dipole. Melting eight pairs again in r²SCAN moved their mean barriers by up to 0.7 eV, and the standard errors leave that out.", "A stack has a gap if r²SCAN gives it over 0.3 eV at its one k-point. The others are averaged in, and the mean is unsound if they are the majority.", "By our own rule, a cell is partly crystallised if its cations' strongest Bragg peak is over half a perfect crystal's. Glassy ones have 0.15 to 0.4 of it, and some lie between.", "The hybrid's gaps of these glasses can miss those of real films by about 2 eV either way. Silica's is 9.9 eV against a measured 8.9 (Afanas'ev and Stesmans, 2000)."], "against_photoemission": "This very pair wasn't compared. In the check's AlLaO₃ on Si, the insulator's conduction edge over the channel's valence edge is within 0.1 eV of one group's measured value, and the barrier for holes is 0.36 eV above what follows from that group's gap of the insulator. In the check's LaLuO₃ on Si, the insulator's conduction edge over the channel's valence edge is 0.12 eV below one group's measured value, and the barrier for holes is 0.21 eV above what follows from that group's gap of the insulator. In the check's LaScO₃ on Si, the insulator's conduction edge over the channel's valence edge is 0.18 eV below one group's measured value, and the barrier for holes is within 0.1 eV of what follows from that group's gap of the insulator. This design may miss by another amount.", "this_stack": {"electron_barrier_ev": 2.175, "hole_barrier_ev": 2.748, "r2scan_gap_at_one_k_point_ev": 1.143}, "mean_of_all_stacks": {"electron_barrier_ev": 2.28, "hole_barrier_ev": 2.641, "percent_with_a_gap": 90.0}, "partly_crystallised": false, "strongest_bragg_peak_of_the_cations": 0.373, "mean_atom_of_the_channel_faces": {"bonds_to_insulator_anions": 2.0, "bonds_to_insulator_cations": 0.0, "bonds_along_the_face": 0.0, "share_with_under_four_bonds": 0.0}, "largest_force_left_ev_angstrom": 0.102, "quench_ps": 13.8, "structure_from_learned_potential": {"lattice_angstrom": [[10.88, 0.0, 0.0], [0.0, 10.88, 0.0], [0.0, 0.0, 31.597]], "sites_fractional": [["Si", 0.9817, 0.9795, 0.4313], ["Si", 0.269, 0.2675, 0.4331], ["Si", 0.0252, 0.516, 0.4325], ["Si", 0.2283, 0.7261, 0.4316], ["Si", 0.5303, 0.0141, 0.4292], ["Si", 0.743, 0.2262, 0.4272], ["Si", 0.4831, 0.4725, 0.4308], ["Si", 0.784, 0.7611, 0.4358], ["Si", 0.1301, 0.3743, 0.3888], ["Si", 0.3764, 0.121, 0.3898], ["Si", 0.123, 0.8689, 0.3882], ["Si", 0.3749, 0.6202, 0.3897], ["Si", 0.6286, 0.372, 0.3875], ["Si", 0.8807, 0.1181, 0.3855], ["Si", 0.6347, 0.8642, 0.3904], ["Si", 0.8829, 0.6237, 0.3889], ["Si", 0.0033, 0.2511, 0.345], ["Si", 0.2487, 0.9987, 0.3459], ["Si", 0.9992, 0.7493, 0.3437], ["Si", 0.2513, 0.4996, 0.3445], ["Si", 0.499, 0.2481, 0.3448], ["Si", 0.7488, 0.9953, 0.3443], ["Si", 0.5007, 0.7477, 0.3466], ["Si", 0.7522, 0.502, 0.3455], ["Si", 0.125, 0.125, 0.3013], ["Si", 0.375, 0.375, 0.3013], ["Si", 0.125, 0.625, 0.3013], ["Si", 0.375, 0.875, 0.3013], ["Si", 0.625, 0.125, 0.3013], ["Si", 0.875, 0.375, 0.3013], ["Si", 0.625, 0.625, 0.3013], ["Si", 0.875, 0.875, 0.3013], ["Si", 0.0, 0.0, 0.2582], ["Si", 0.25, 0.25, 0.2582], ["Si", 0.0, 0.5, 0.2582], ["Si", 0.25, 0.75, 0.2582], ["Si", 0.5, 0.0, 0.2582], ["Si", 0.75, 0.25, 0.2582], ["Si", 0.5, 0.5, 0.2582], ["Si", 0.75, 0.75, 0.2582], ["Si", 0.125, 0.375, 0.2152], ["Si", 0.375, 0.125, 0.2152], ["Si", 0.125, 0.875, 0.2152], ["Si", 0.375, 0.625, 0.2152], ["Si", 0.625, 0.375, 0.2152], ["Si", 0.875, 0.125, 0.2152], ["Si", 0.625, 0.875, 0.2152], ["Si", 0.875, 0.625, 0.2152], ["Si", 0.0, 0.25, 0.1722], ["Si", 0.25, 0.0, 0.1722], ["Si", 0.0, 0.75, 0.1722], ["Si", 0.25, 0.5, 0.1722], ["Si", 0.5, 0.25, 0.1722], ["Si", 0.75, 0.0, 0.1722], ["Si", 0.5, 0.75, 0.1722], ["Si", 0.75, 0.5, 0.1722], ["Si", 0.125, 0.125, 0.1291], ["Si", 0.375, 0.375, 0.1291], ["Si", 0.125, 0.625, 0.1291], ["Si", 0.375, 0.875, 0.1291], ["Si", 0.625, 0.125, 0.1291], ["Si", 0.875, 0.375, 0.1291], ["Si", 0.625, 0.625, 0.1291], ["Si", 0.875, 0.875, 0.1291], ["Si", 0.9985, 0.0013, 0.0827], ["Si", 0.2503, 0.2518, 0.0871], ["Si", 0.0009, 0.4967, 0.0861], ["Si", 0.2486, 0.7559, 0.0848], ["Si", 0.4991, 0.9967, 0.0871], ["Si", 0.7519, 0.2518, 0.0838], ["Si", 0.4984, 0.5005, 0.0868], ["Si", 0.7498, 0.7527, 0.0862], ["Si", 0.1335, 0.3781, 0.0425], ["Si", 0.3695, 0.1193, 0.0464], ["Si", 0.1294, 0.8818, 0.038], ["Si", 0.3785, 0.6283, 0.0441], ["Si", 0.6227, 0.3817, 0.0423], ["Si", 0.877, 0.1306, 0.0368], ["Si", 0.6225, 0.8757, 0.0424], ["Si", 0.8753, 0.6249, 0.0448], ["Si", 0.0375, 0.2392, 0.9967], ["Si", 0.2415, 0.028, 0.994], ["Si", 0.0147, 0.7313, 0.0016], ["Si", 0.2376, 0.5277, 0.0004], ["Si", 0.5009, 0.2363, 0.0065], ["Si", 0.7141, 0.026, 0.999], ["Si", 0.5175, 0.7295, 0.9997], ["Si", 0.734, 0.5244, 0.9998], ["La", 0.5439, 0.9636, 0.806], ["Si", 0.7637, 0.57, 0.754], ["O", 0.0662, 0.2811, 0.7794], ["O", 0.965, 0.9039, 0.6117], ["La", 0.4991, 0.0946, 0.914], ["Si", 0.4077, 0.1337, 0.5887], ["O", 0.6129, 0.5667, 0.7461], ["O", 0.5419, 0.5057, 0.4765], ["O", 0.1313, 0.9028, 0.8658], ["La", 0.9353, 0.9061, 0.5381], ["O", 0.3969, 0.368, 0.8587], ["La", 0.0383, 0.5174, 0.9202], ["O", 0.7864, 0.0236, 0.671], ["O", 0.1447, 0.6496, 0.8747], ["O", 0.1391, 0.9163, 0.5463], ["O", 0.8525, 0.882, 0.8663], ["O", 0.8835, 0.3415, 0.6388], ["O", 0.6401, 0.5745, 0.8671], ["Si", 0.561, 0.9093, 0.597], ["O", 0.0306, 0.0388, 0.4757], ["La", 0.6499, 0.3872, 0.6206], ["O", 0.7005, 0.5933, 0.6382], ["O", 0.4224, 0.1291, 0.5378], ["O", 0.2433, 0.6386, 0.6213], ["O", 0.6407, 0.2251, 0.6827], ["O", 0.7961, 0.261, 0.4742], ["O", 0.698, 0.0714, 0.8518], ["O", 0.0079, 0.5458, 0.6146], ["O", 0.1101, 0.6224, 0.7808], ["La", 0.284, 0.787, 0.9087], ["O", 0.1512, 0.4823, 0.6786], ["O", 0.9522, 0.758, 0.9563], ["O", 0.4702, 0.7626, 0.7227], ["O", 0.5197, 0.5184, 0.5758], ["O", 0.6214, 0.3112, 0.5388], ["La", 0.2382, 0.5, 0.8219], ["O", 0.3582, 0.892, 0.8457], ["O", 0.5234, 0.0561, 0.6099], ["O", 0.5742, 0.3058, 0.8], ["O", 0.2203, 0.0874, 0.8212], ["Si", 0.4429, 0.2714, 0.8224], ["O", 0.4546, 0.1368, 0.8444], ["O", 0.4932, 0.9792, 0.4768], ["La", 0.4749, 0.445, 0.9193], ["O", 0.9664, 0.4514, 0.4742], ["O", 0.1236, 0.6276, 0.9888], ["La", 0.75, 0.4823, 0.501], ["O", 0.8267, 0.6721, 0.7252], ["O", 0.7278, 0.9806, 0.9502], ["O", 0.7884, 0.4738, 0.9556], ["O", 0.2804, 0.4984, 0.9524], ["Si", 0.8408, 0.028, 0.858], ["La", 0.2228, 0.7379, 0.7303], ["La", 0.0012, 0.2497, 0.5105], ["O", 0.8592, 0.4242, 0.5611], ["O", 0.6667, 0.9231, 0.5615], ["La", 0.7907, 0.2612, 0.93], ["O", 0.5372, 0.7183, 0.8028], ["O", 0.3788, 0.3675, 0.4469], ["O", 0.4258, 0.2687, 0.9638], ["O", 0.2767, 0.0917, 0.6072], ["Si", 0.1197, 0.5946, 0.6461], ["O", 0.3615, 0.2023, 0.6972], ["O", 0.4114, 0.6308, 0.8704], ["La", 0.4824, 0.6465, 0.6316], ["O", 0.4584, 0.7696, 0.9557], ["O", 0.0964, 0.2014, 0.6809], ["Si", 0.956, 0.4092, 0.5998], ["O", 0.8006, 0.4277, 0.7488], ["O", 0.1271, 0.6207, 0.4469], ["O", 0.5884, 0.8121, 0.8744], ["O", 0.0681, 0.3179, 0.5845], ["O", 0.3106, 0.9916, 0.9505], ["O", 0.1335, 0.1297, 0.9836], ["La", 0.4678, 0.9912, 0.6921], ["La", 0.9466, 0.1141, 0.6323], ["O", 0.3437, 0.2914, 0.7839], ["Si", 0.4969, 0.6568, 0.7568], ["La", 0.2568, 0.3069, 0.6456], ["La", 0.8178, 0.7574, 0.6573], ["O", 0.376, 0.5729, 0.7619], ["O", 0.2712, 0.909, 0.6841], ["La", 0.0084, 0.7535, 0.828], ["O", 0.7944, 0.6005, 0.8046], ["O", 0.4008, 0.0102, 0.7586], ["La", 0.2159, 0.1258, 0.7467], ["O", 0.6318, 0.6322, 0.9843], ["O", 0.8132, 0.3925, 0.8566], ["Si", 0.7345, 0.1245, 0.7046], ["O", 0.6577, 0.0648, 0.7447], ["O", 0.8889, 0.1075, 0.5524], ["O", 0.7595, 0.6909, 0.4797], ["O", 0.4706, 0.4507, 0.6653], ["La", 0.6485, 0.1083, 0.5209], ["O", 0.1145, 0.3968, 0.8698], ["O", 0.6358, 0.1237, 0.4407], ["La", 0.2011, 0.8692, 0.6153], ["La", 0.7768, 0.2385, 0.7946], ["Si", 0.7822, 0.5362, 0.8516], ["La", 0.4315, 0.3894, 0.5319], ["La", 0.073, 0.2021, 0.8515], ["O", 0.1723, 0.8775, 0.7848], ["La", 0.9905, 0.3653, 0.7179], ["O", 0.9971, 0.3113, 0.9542], ["O", 0.8524, 0.1952, 0.7244], ["O", 0.6092, 0.8441, 0.6407], ["Si", 0.2262, 0.9413, 0.8281], ["O", 0.8756, 0.6209, 0.8793], ["O", 0.9044, 0.1168, 0.8939], ["La", 0.7603, 0.7799, 0.9225], ["O", 0.0693, 0.7154, 0.671], ["O", 0.8772, 0.8785, 0.4496], ["O", 0.4282, 0.2783, 0.6], ["O", 0.913, 0.0731, 0.8155], ["La", 0.2768, 0.9929, 0.4982], ["O", 0.6129, 0.1401, 0.9889], ["O", 0.2124, 0.2225, 0.4783], ["O", 0.6002, 0.2753, 0.9076], ["La", 0.4963, 0.3505, 0.727], ["O", 0.2812, 0.801, 0.4706], ["O", 0.4282, 0.8441, 0.5886], ["Si", 0.5398, 0.6865, 0.8539]]}, "structure_after_r2scan": {"lattice_angstrom": [[10.88, 0.0, 0.0], [0.0, 10.88, 0.0], [0.0, 0.0, 31.597]], "sites_fractional": [["Si", 0.9798, 0.9823, 0.4303], ["Si", 0.2658, 0.2707, 0.432], ["Si", 0.0243, 0.5183, 0.4303], ["Si", 0.2254, 0.7287, 0.4306], ["Si", 0.5267, 0.0167, 0.4297], ["Si", 0.7386, 0.228, 0.4265], ["Si", 0.4809, 0.4738, 0.4292], ["Si", 0.7828, 0.7641, 0.4346], ["Si", 0.1288, 0.3762, 0.3874], ["Si", 0.3745, 0.1228, 0.3898], ["Si", 0.1214, 0.8715, 0.3876], ["Si", 0.3741, 0.6235, 0.3895], ["Si", 0.6266, 0.3733, 0.3865], ["Si", 0.8785, 0.1212, 0.3852], ["Si", 0.6315, 0.867, 0.3908], ["Si", 0.8813, 0.6264, 0.388], ["Si", 0.0027, 0.2514, 0.3444], ["Si", 0.2488, 0.9992, 0.3455], ["Si", 0.9993, 0.7504, 0.3431], ["Si", 0.2524, 0.501, 0.344], ["Si", 0.4981, 0.2476, 0.3444], ["Si", 0.748, 0.9953, 0.3443], ["Si", 0.5009, 0.7489, 0.3461], ["Si", 0.7521, 0.5024, 0.345], ["Si", 0.125, 0.125, 0.3013], ["Si", 0.375, 0.375, 0.3013], ["Si", 0.125, 0.625, 0.3013], ["Si", 0.375, 0.875, 0.3013], ["Si", 0.625, 0.125, 0.3013], ["Si", 0.875, 0.375, 0.3013], ["Si", 0.625, 0.625, 0.3013], ["Si", 0.875, 0.875, 0.3013], ["Si", 0.0, 0.0, 0.2582], ["Si", 0.25, 0.25, 0.2582], ["Si", 0.0, 0.5, 0.2582], ["Si", 0.25, 0.75, 0.2582], ["Si", 0.5, 0.0, 0.2582], ["Si", 0.75, 0.25, 0.2582], ["Si", 0.5, 0.5, 0.2582], ["Si", 0.75, 0.75, 0.2582], ["Si", 0.125, 0.375, 0.2152], ["Si", 0.375, 0.125, 0.2152], ["Si", 0.125, 0.875, 0.2152], ["Si", 0.375, 0.625, 0.2152], ["Si", 0.625, 0.375, 0.2152], ["Si", 0.875, 0.125, 0.2152], ["Si", 0.625, 0.875, 0.2152], ["Si", 0.875, 0.625, 0.2152], ["Si", 0.0, 0.25, 0.1722], ["Si", 0.25, 0.0, 0.1722], ["Si", 0.0, 0.75, 0.1722], ["Si", 0.25, 0.5, 0.1722], ["Si", 0.5, 0.25, 0.1722], ["Si", 0.75, 0.0, 0.1722], ["Si", 0.5, 0.75, 0.1722], ["Si", 0.75, 0.5, 0.1722], ["Si", 0.125, 0.125, 0.1291], ["Si", 0.375, 0.375, 0.1291], ["Si", 0.125, 0.625, 0.1291], ["Si", 0.375, 0.875, 0.1291], ["Si", 0.625, 0.125, 0.1291], ["Si", 0.875, 0.375, 0.1291], ["Si", 0.625, 0.625, 0.1291], ["Si", 0.875, 0.875, 0.1291], ["Si", 0.9991, 0.0013, 0.083], ["Si", 0.2497, 0.2521, 0.0872], ["Si", 0.0002, 0.4971, 0.0863], ["Si", 0.2479, 0.7556, 0.0848], ["Si", 0.4985, 0.9969, 0.0871], ["Si", 0.7518, 0.2515, 0.084], ["Si", 0.4987, 0.5001, 0.087], ["Si", 0.7483, 0.7532, 0.0863], ["Si", 0.1317, 0.3784, 0.0427], ["Si", 0.3697, 0.1201, 0.0466], ["Si", 0.1288, 0.8818, 0.0378], ["Si", 0.3762, 0.6258, 0.0445], ["Si", 0.6231, 0.3813, 0.0423], ["Si", 0.8767, 0.1298, 0.0374], ["Si", 0.6189, 0.8734, 0.0421], ["Si", 0.8741, 0.6255, 0.0455], ["Si", 0.0373, 0.2385, 0.997], ["Si", 0.2427, 0.0291, 0.9944], ["Si", 0.0109, 0.7321, 0.0019], ["Si", 0.2338, 0.528, 0.0002], ["Si", 0.4996, 0.2373, 0.0062], ["Si", 0.7126, 0.0251, 0.0], ["Si", 0.5139, 0.7257, 0.9996], ["Si", 0.7346, 0.5254, 0.0001], ["La", 0.5292, 0.9724, 0.8038], ["Si", 0.7514, 0.5835, 0.7537], ["O", 0.0445, 0.2842, 0.7772], ["O", 0.9584, 0.9138, 0.6109], ["La", 0.4984, 0.1006, 0.9117], ["Si", 0.4044, 0.1445, 0.5871], ["O", 0.6008, 0.5777, 0.7454], ["O", 0.5411, 0.5077, 0.4746], ["O", 0.1203, 0.9088, 0.8663], ["La", 0.9278, 0.9131, 0.5379], ["O", 0.3925, 0.3773, 0.8589], ["La", 0.0279, 0.5213, 0.9209], ["O", 0.7726, 0.0401, 0.6677], ["O", 0.1356, 0.6565, 0.8761], ["O", 0.1332, 0.9244, 0.546], ["O", 0.8395, 0.8894, 0.8661], ["O", 0.8752, 0.3549, 0.6363], ["O", 0.631, 0.5862, 0.8667], ["Si", 0.5578, 0.9193, 0.596], ["O", 0.0282, 0.0423, 0.4746], ["La", 0.6375, 0.3982, 0.6211], ["O", 0.6943, 0.6071, 0.6361], ["O", 0.4122, 0.1445, 0.536], ["O", 0.2405, 0.6559, 0.6263], ["O", 0.622, 0.2363, 0.6824], ["O", 0.7898, 0.2668, 0.4734], ["O", 0.6781, 0.0738, 0.8529], ["O", 0.0199, 0.5454, 0.6098], ["O", 0.1018, 0.6332, 0.7819], ["La", 0.2779, 0.7936, 0.9077], ["O", 0.1429, 0.4879, 0.6788], ["O", 0.9435, 0.7546, 0.957], ["O", 0.4556, 0.7724, 0.7217], ["O", 0.506, 0.5287, 0.5761], ["O", 0.6214, 0.3208, 0.5412], ["La", 0.232, 0.5119, 0.8233], ["O", 0.345, 0.9001, 0.8438], ["O", 0.5274, 0.0706, 0.6048], ["O", 0.5574, 0.3057, 0.7973], ["O", 0.2031, 0.0965, 0.8215], ["Si", 0.4273, 0.2784, 0.8219], ["O", 0.4383, 0.1443, 0.8442], ["O", 0.488, 0.9829, 0.4772], ["La", 0.4701, 0.4518, 0.9197], ["O", 0.9625, 0.4521, 0.471], ["O", 0.1204, 0.629, 0.989], ["La", 0.7485, 0.4872, 0.4999], ["O", 0.813, 0.6862, 0.7249], ["O", 0.7296, 0.9832, 0.951], ["O", 0.7915, 0.4756, 0.9561], ["O", 0.2752, 0.4985, 0.9521], ["Si", 0.8227, 0.0351, 0.8576], ["La", 0.2071, 0.746, 0.7302], ["La", 0.9953, 0.2543, 0.5089], ["O", 0.8698, 0.4291, 0.5563], ["O", 0.6657, 0.9252, 0.5609], ["La", 0.7847, 0.2585, 0.9357], ["O", 0.5255, 0.7286, 0.802], ["O", 0.3752, 0.3711, 0.4455], ["O", 0.424, 0.2714, 0.9639], ["O", 0.2798, 0.0943, 0.6086], ["Si", 0.1136, 0.6011, 0.6463], ["O", 0.3435, 0.2133, 0.6972], ["O", 0.401, 0.6379, 0.869], ["La", 0.4743, 0.66, 0.6318], ["O", 0.4524, 0.7606, 0.9554], ["O", 0.0802, 0.2069, 0.6795], ["Si", 0.9561, 0.4127, 0.5974], ["O", 0.7905, 0.4416, 0.7487], ["O", 0.1262, 0.6214, 0.4459], ["O", 0.5739, 0.8219, 0.8748], ["O", 0.0626, 0.3108, 0.5846], ["O", 0.3119, 0.992, 0.9509], ["O", 0.1348, 0.1306, 0.9838], ["La", 0.4506, 0.004, 0.6908], ["La", 0.9327, 0.125, 0.6305], ["O", 0.3239, 0.3031, 0.7852], ["Si", 0.4843, 0.6673, 0.7559], ["La", 0.2413, 0.3093, 0.644], ["La", 0.8071, 0.7705, 0.6574], ["O", 0.3644, 0.5817, 0.761], ["O", 0.2505, 0.922, 0.6854], ["La", 0.9979, 0.7602, 0.8293], ["O", 0.7818, 0.6173, 0.8039], ["O", 0.3852, 0.0216, 0.7575], ["La", 0.1977, 0.1299, 0.7459], ["O", 0.6301, 0.6303, 0.9841], ["O", 0.802, 0.4029, 0.8515], ["Si", 0.7169, 0.1342, 0.7029], ["O", 0.6396, 0.0632, 0.7406], ["O", 0.8743, 0.1138, 0.5496], ["O", 0.7598, 0.6947, 0.4787], ["O", 0.4669, 0.465, 0.6648], ["La", 0.6447, 0.1171, 0.5228], ["O", 0.1014, 0.4053, 0.8687], ["O", 0.6334, 0.1248, 0.4408], ["La", 0.1907, 0.8795, 0.6156], ["La", 0.7633, 0.2511, 0.7941], ["Si", 0.7722, 0.5466, 0.8498], ["La", 0.4289, 0.3977, 0.5312], ["La", 0.053, 0.2145, 0.8488], ["O", 0.1565, 0.8891, 0.7842], ["La", 0.975, 0.3742, 0.7166], ["O", 0.9952, 0.3106, 0.9547], ["O", 0.8325, 0.2058, 0.7241], ["O", 0.5994, 0.8578, 0.6411], ["Si", 0.2116, 0.9503, 0.828], ["O", 0.8663, 0.6264, 0.879], ["O", 0.8884, 0.1258, 0.8926], ["La", 0.751, 0.7836, 0.9217], ["O", 0.05, 0.7168, 0.6702], ["O", 0.8758, 0.8811, 0.4482], ["O", 0.4189, 0.2885, 0.6], ["O", 0.8906, 0.0808, 0.8143], ["La", 0.2722, 0.9969, 0.4981], ["O", 0.6122, 0.1403, 0.9892], ["O", 0.2066, 0.2276, 0.477], ["O", 0.6005, 0.2836, 0.9088], ["La", 0.4758, 0.3635, 0.7268], ["O", 0.2759, 0.8044, 0.4699], ["O", 0.4229, 0.8579, 0.5879], ["Si", 0.529, 0.6966, 0.8532]]}, "definitions": "The barrier for holes is the channel's valence edge less the insulator's, and that for electrons is the insulator's conduction edge less the channel's. By our own rule, the glass's valence edge passes over one filled level for every 20 anions, which in oxides usually puts it 0.2 to 0.7 eV under the highest, and with nitrogen can put it further. Its conduction edge passes over up to as many empty levels that are spread over fewer than ten atoms.", "run_times": ["r²SCAN and HSE06 on the channel's crystal in our DFT code (8 atoms): 26 s on 16 vCPUs (Intel Xeon).", "melt, quench and vibrations of the glass with PET-MAD, 6 runs (98 atoms): 1,743 to 2,119 s each on 4 vCPUs (AMD EPYC).", "r²SCAN relaxation of the glass in our DFT code, 6 runs (98 atoms): 202 to 848 s each on 16 vCPUs (AMD EPYC, Intel Xeon).", "levels of the glass in our DFT code, once with HSE06 and twice with dielectric-dependent PBE0, 6 runs (98 atoms): 207 to 514 s each on 16 vCPUs (AMD EPYC).", "melt and quench of the insulator on the channel with PET-MAD, 10 runs (210 atoms): 507 to 1,157 s each on 16 vCPUs (AMD EPYC, Intel Xeon).", "r²SCAN relaxation of the stack in our DFT code, 10 runs (210 atoms): 143 to 371 s each on 16 vCPUs (AMD EPYC, Intel Xeon)."]}